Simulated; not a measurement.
{"formula": "CsNbS3", "space_group": "P2_1/m", "property": "electric field gradients and quadrupole couplings", "method": {"name": "r²SCAN+rVV10", "program": "dft", "known_error": "In our tests on 74 crystals, 83 quadrupole couplings of various elements lay typically 10% from the measured ones, and within 25% four times in five, though small ones can be far off."}, "notes": ["The gradients are for atoms at rest. Vzz is the tensor's principal value of largest size. A coupling is the size of eQVzz/h, for the isotope's tabulated quadrupole moment Q (Stone, IAEA, INDC(NDS)-0833, 2021). A site's number counts its element's sites in the structure's order."], "caution": "Some of these results are doubtful; see the notes after them.", "structure": {"cell": {"a": 6.589, "b": 6.617, "c": 6.65, "beta": 96.84}, "sites": [["Cs", "2e", 0.1318, 0.25, 0.3477], ["Nb", "2e", 0.5817, 0.25, 0.9464], ["S", "2e", 0.8828, 0.25, 0.8329], ["S", "4f", 0.3895, 0.5105, 0.7652]], "relaxed_in": "r²SCAN+rVV10", "starting_structure": "a calculated one from the Open Quantum Materials Database"}, "values": {"sites": {"Cs": {"Vzz_1e21_V_per_m2": 4.19, "asymmetry": 0.43, "isotope": "133Cs", "quadrupole_coupling_size_MHz": 0.348, "highest_NQR_line_MHz": 0.073}, "Nb": {"Vzz_1e21_V_per_m2": 4.02, "asymmetry": 0.75, "Vzz_axis": "towards a neighbouring S", "isotope": "93Nb", "quadrupole_coupling_size_MHz": 31.1, "highest_NQR_line_MHz": 4.94}, "S1": {"Vzz_1e21_V_per_m2": -1.02, "asymmetry": 0.07, "isotope": "33S", "quadrupole_coupling_size_MHz": 1.72, "highest_NQR_line_MHz": 0.86}, "S2": {"Vzz_1e21_V_per_m2": 3.94, "asymmetry": 0.98, "isotope": "33S", "quadrupole_coupling_size_MHz": 6.61, "highest_NQR_line_MHz": 3.8}}}, "ground_state": {"method": "r²SCAN+rVV10", "program": "dft", "energy_above_hull_meV_per_atom": 8, "magnetic_order": "none"}, "notes_on_the_results": {"notes": ["By Löwdin's projections, Nb's d orbitals hold 3.78 electrons, and dxy + dx²−y² − (dxz + dyz)/2 − dz² is −0.23, with z along the axis of Vzz. These counts move charge from anions to cations, so they compare only between sites with like neighbours, and to about 0.03 electron. A positive imbalance makes Vzz more positive, but uneven p orbitals, which aren't counted, often outweigh it.", "Where the asymmetry is near 1, Vzz's sign and axis say little.", "The remaining notes are on the crystal's structure and ground state.", "The crystal's relaxation moved far from the starting structure.", "The crystal lies 8 meV per atom above another structure of this formula, one from Alexandria in space group Pnma.", "At its size, the gap in r²SCAN+rVV10 is typically 20 to 40% too narrow, by our tests, and can be under half the real one."]}, "run_times": {"this_property": ["r²SCAN+rVV10 single point with electric field gradients (10 atoms, 150 k-points): 9 s on 16 vCPUs (Intel Xeon).", "r²SCAN+rVV10 single point (10 atoms, 150 k-points): 11 s on 16 vCPUs (Intel Xeon).", "Together these used 5.3 vCPU-minutes."]}}